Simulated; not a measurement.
{"formula": "Ba2H3Br", "space_group": "P-3m1", "property": "phonon spectrum", "method": {"name": "harmonic phonons by finite displacements in r²SCAN", "program": "The DFT code for the forces and phonopy 4.13 for the interpolation, with our own scripts for the force constants and sums", "known_error": "In our tests of r²SCAN on insulators without moments, the highest optical frequency at Γ, without any longitudinal shift, was typically 1.3% from the measured one (91 crystals) and the entropy at 298 K 1.2% (62), with nine in ten within about 6 and 4%, but one soft polar mode was 30% too low."}, "notes": ["The force constants are from frozen waves at 14 distinct wavevectors, on a superlattice that is at least 21 Å across.", "The LO–TO splitting is from Born charges and ε∞ found by perturbation theory with r²SCAN.", "The optical frequencies at Γ are without the shift of the longitudinal modes.", "The sums over the modes are given whether or not the crystal survives to each temperature, and leave out anharmonicity and thermal expansion.", "An instability between the calculated wavevectors could be missed, as could a weak one to a uniform strain.", "The Debye temperature is that of a Debye spectrum with the same mean frequency, and can lie far from the usual one, which rests on the sound waves.", "The dispersion's lines are in the reciprocal axes of the conventional cell, and run from Γ up to the wave that doubles the primitive cell. A point with * is interpolated, which is least sure for the lowest branches, and can make a real mode imaginary. At ζ = 0 the longitudinal modes have their shift for that direction.", "The remaining notes are on the crystal's structure and ground state.", "The gap in r²SCAN is typically 20 to 30% too narrow, by our tests."], "values": {"has_imaginary_modes": false, "highest_frequency_cm-1": 996, "optical_frequencies_at_gamma_cm-1": [70, 70, 79, 79, 105, 125, 475, 475, 604, 702, 734, 871, 871, 900, 900], "highest_longitudinal_frequency_at_gamma_cm-1": 996, "frequencies_at_zone_boundary_cm-1": {"A": [39, 39, 47, 47, 62, 82, 86, 86, 145, 475, 475, 610, 701, 870, 870, 889, 901, 901], "L": [55, 58, 77, 80, 81, 89, 98, 107, 127, 511, 520, 552, 681, 743, 850, 882, 950, 967], "M": [64, 65, 76, 77, 85, 86, 90, 108, 132, 504, 520, 544, 686, 739, 850, 882, 957, 959]}, "dispersion_cm-1": {"(ζ, 0, 0)": {"ζ = 0": [0, 0, 0, 70, 70, 79, 86, 105, 125, 475, 604, 673, 702, 734, 871, 871, 900, 996], "ζ = 1/8*": [21, 23, 39, 68, 72, 82, 92, 105, 121, 480, 583, 652, 717, 718, 869, 892, 897, 993], "ζ = 1/4*": [42, 43, 67, 69, 79, 85, 101, 108, 114, 496, 536, 611, 698, 733, 861, 891, 924, 983], "ζ = 3/8*": [58, 61, 66, 81, 85, 86, 94, 107, 126, 509, 513, 565, 688, 738, 853, 885, 945, 969], "ζ = 1/2": [64, 65, 76, 77, 85, 86, 90, 108, 132, 504, 520, 544, 686, 739, 850, 882, 957, 959]}, "(ζ, ζ, 0)": {"ζ = 0": [0, 0, 0, 70, 70, 79, 86, 105, 125, 475, 604, 673, 702, 734, 871, 871, 900, 996], "ζ = 1/6": [38, 57, 72, 74, 75, 90, 103, 105, 114, 485, 540, 596, 695, 727, 873, 876, 935, 977], "ζ = 1/4*": [56, 72, 76, 78, 87, 94, 95, 105, 123, 493, 525, 543, 693, 716, 861, 878, 952, 962], "ζ = 1/3": [67, 70, 70, 86, 86, 97, 102, 102, 122, 510, 510, 525, 700, 700, 859, 877, 957, 957], "ζ = 1/2": [64, 65, 76, 77, 85, 86, 90, 108, 132, 504, 520, 544, 686, 739, 850, 882, 957, 959]}, "(0, 0, ζ)": {"ζ = 0": [0, 0, 0, 70, 70, 79, 79, 125, 128, 475, 475, 607, 702, 871, 871, 888, 900, 900], "ζ = 1/8*": [11, 11, 18, 67, 67, 81, 81, 116, 134, 475, 475, 608, 702, 871, 871, 889, 901, 901], "ζ = 1/4*": [22, 22, 36, 60, 60, 84, 84, 104, 140, 476, 476, 609, 702, 870, 870, 889, 902, 902], "ζ = 3/8*": [32, 32, 52, 52, 52, 86, 86, 91, 144, 476, 476, 610, 702, 870, 870, 889, 902, 902], "ζ = 1/2": [39, 39, 47, 47, 62, 82, 86, 86, 145, 475, 475, 610, 701, 870, 870, 889, 901, 901]}}, "density_of_states": {"bin_width_cm-1": 50, "percent_of_modes": [4, 34, 11, 0, 0, 0, 0, 0, 0, 3, 9, 4, 1, 4, 7, 0, 0, 11, 3, 8]}, "mean_frequency_cm-1": 412, "mean_frequency_by_element_cm-1": {"Ba": 86, "H": 740, "Br": 82}, "debye_temperature_of_the_mean_frequency_K": 791, "widest_gap_cm-1": 330, "branch_groups": [{"branches": 9, "range_cm-1": [0, 145], "kinetic_energy_percent": {"Ba": 66, "Br": 33}}, {"branches": 3, "range_cm-1": [475, 673], "kinetic_energy_percent": {"H": 99}}, {"branches": 6, "range_cm-1": [681, 996], "kinetic_energy_percent": {"H": 100}}], "zero_point_energy_meV_per_atom": 76.7, "vibrational_free_energy_meV_per_atom": {"50 K": 76, "100 K": 71, "200 K": 54, "298 K": 30, "600 K": -76, "1000 K": -270}, "vibrational_entropy_J_per_K_mol_atoms": {"50 K": 5.0, "100 K": 11.7, "200 K": 20.4, "298 K": 26.7, "600 K": 40.5, "1000 K": 52.3}, "isochoric_heat_capacity_J_per_K_mol_atoms": {"50 K": 8.0, "100 K": 11.2, "200 K": 14.3, "298 K": 17.2, "600 K": 22.0, "1000 K": 23.8}, "isochoric_specific_heat_at_298_K_J_per_g_K": 0.289, "mean_on_site_force_constant_N_per_m": {"Ba": 79, "H": 34, "Br": 34}, "rms_displacement_along_one_axis_at_298_K_Å": {"Ba": 0.11, "H": 0.184, "Br": 0.134}, "rms_displacement_along_one_axis_at_0_K_Å": {"Ba": 0.041, "H": 0.157, "Br": 0.053}, "rms_displacement_by_axis_at_298_K_Å": {"Ba": {"c": 0.113, "perpendicular to c": 0.109}, "H": {"c": 0.196, "perpendicular to c": 0.178}, "Br": {"c": 0.119, "perpendicular to c": 0.141}}}, "structure": {"cell": {"a": 4.457, "c": 7.623}, "sites": [["Ba", "2d", "1/3", "2/3", 0.1967], ["H", "1a", 0, 0, 0], ["H", "2d", "1/3", "2/3", 0.8481], ["Br", "1b", 0, 0, 0.5]], "relaxed_in": "r²SCAN", "starting_structure": "a measured one from the Crystallography Open Database"}, "ground_state": {"method": "r²SCAN", "program": "dft", "energy_above_hull_meV_per_atom": 0, "magnetic_order": "none"}, "notes_on_the_results": {"notes": ["The zone's boundary is listed only where a wave doubles the cell. The softest mode there has 99% of its kinetic energy on Ba, and moves the atoms mostly perpendicular to c."]}, "run_times": {"this_property": ["r²SCAN single point, 26 runs: from 7 s (6 atoms, 144 k-points) to 27 s (12 atoms, 72 k-points) on 4 vCPUs (AMD EPYC), summing to 7.6 min.", "r²SCAN single point, 66 runs: from 9 s (18 atoms, 48 k-points) to 36 s (36 atoms, 24 k-points) on 16 vCPUs, summing to 19 min.", "r²SCAN DFPT permittivity and Born charges with their ground state (6 atoms, 75 k-points, further k-points of its own for the field's response): 18 s on 4 vCPUs (AMD EPYC).", "phonopy, phonon spectrum and thermal properties from given force constants (6 atoms): 3 s on 4 vCPUs (AMD EPYC).", "phonopy, phonon density of states from given force constants (6 atoms): 3 s on 4 vCPUs (AMD EPYC).", "phonopy, phonon dispersion from given force constants (6 atoms): 2 s on 4 vCPUs (AMD EPYC).", "Together these used 5.5 vCPU-hours."]}}